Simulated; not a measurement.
{"formula": "Cs2SO4", "space_group": "Pnma", "property": "point defect", "of": {"defect": "interstitial O"}, "method": {"name": "HSE06 supercell at one k-point, with the atoms held where r²SCAN left them after a search in PBEsol, and corrected for its size", "program": "VASP 6.6.1, with our DFT code for the band gap and the permittivities, and pydefect 0.10.1 for the correction"}, "notes": ["Charges from +2 to −2 were calculated, in a supercell of 56 atoms whose images lie 10.4 Å apart. There, at one mean-value k-point, away from Γ, VASP relaxed 16 defect structures with PBEsol, and then, with r²SCAN, the best at each charge that the defect held. A relaxation stops, often at its first step in the second functional, once it is predicted to gain under 4 meV more in the first or 8 meV in the second, and that gain is counted. One that runs out of steps may have up to 50 meV left. The size correction (after Kumagai and Oba) uses a static permittivity of 6.4 to 7.0 by axis.", "Only its likeliest places were calculated, so a lower one may have been missed.", "The remaining notes are on the crystal's structure and ground state.", "The gap in r²SCAN is typically 20 to 30% too narrow, by our tests."], "caution": "Some of these results are doubtful; see the notes after them.", "structure": {"cell": {"a": 8.279, "b": 6.259, "c": 10.962}, "sites": [["Cs", "4c", 0.0121, 0.25, 0.1982], ["Cs", "4c", 0.3264, 0.25, 0.9086], ["S", "4c", 0.2587, 0.25, 0.5828], ["O", "4c", 0.2026, 0.25, 0.4536], ["O", "4c", 0.4376, 0.25, 0.5881], ["O", "8d", 0.1949, 0.056, 0.6448]], "relaxed_in": "r²SCAN", "starting_structure": "a measured one from the Crystallography Open Database"}, "values": {"stable_charges": null, "transition_levels": null}, "ground_state": {"method": "r²SCAN", "program": "our DFT code", "energy_above_hull_meV_per_atom": 0, "magnetic_order": "none"}, "notes_on_the_results": {"notes": ["VASP then ran HSE06 on five of the defect's structures and on the perfect cell, with the atoms held. Those are the states that were stable in r²SCAN or might become so, and the hybrid hasn't tested any other charge. The valence-band top is the perfect cell's highest level, moved by r²SCAN's step from its k-point to the true top, and the gap of 7.0 eV is HSE06's by our DFT code.", "Its levels in HSE06 aren't settled, since not every run finished soundly.", "Counting from the valence-band top, the study from r²SCAN's energies, in the same gap, has (+1/0) at 1.15 eV; (0/−1) at 3.23 eV; (−1/−2) at 6.26 eV.", "These further numbers aren't settled. By HSE06's own states, at +1, 0, −1 and −2, (+1/0) lies 1.13 eV above the valence-band top, (0/−1) lies 3.31 eV above the valence-band top and (−1/−2) lies 0.65 eV below the conduction-band bottom.", "The remaining notes are on the crystal's structure and ground state.", "Learned potentials relaxed some other structures of this formula and put them higher, and DFT didn't calculate them, so one may still be lower."], "on_the_method": {"known_error": "This sort of defect wasn't checked systematically, but donors' levels deeper than 0.1 eV were 0.3 eV from measured ones on average, and anion vacancies' 0.5 eV."}}, "run_times": {"this_property": ["Our DFT code, r²SCAN single point (28 atoms, 24 k-points): 21 s on 4 vCPUs (Intel Xeon).", "Our DFT code, HSE06 single point with band energies (28 atoms, 12 k-points, bands at 1 k-point): 99 s on 16 vCPUs (Intel Xeon).", "Our DFT code, r²SCAN single point with band energies (28 atoms, 54 k-points, bands at 4 k-points): 9 s on 16 vCPUs (AMD EPYC).", "Our DFT code, r²SCAN DFPT Γ-point phonons, permittivity and Born charges with their ground state (28 atoms, 24 k-points, further k-points of its own for the field's response): 76 s on 16 vCPUs (AMD EPYC).", "pydefect, finite-size charge corrections, 18 runs: 2 to 3 s each on 4 vCPUs, summing to 43 s.", "Its runs, timed or not, include those on the perfect crystal, and the semilocal search for the defect's structures."]}}